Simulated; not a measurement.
{"formula": "Y5AlSn2", "space_group": "I4/mcm", "property": "Mössbauer parameters", "of": {"nucleus": "119Sn"}, "method": {"name": "r²SCAN", "program": "dft", "known_error": "These runs use the DFT code's usual PAW data, as the ground state did."}, "notes": ["The parameters are for atoms at rest. Velocities are for the γ ray of 23.87 keV. The splitting has the sign of eQVzz, for the excited level's tabulated quadrupole moment Q of −132 mb (Stone, IAEA, INDC(NDS)-0833, 2021).", "The hyperfine field rests on the calculated magnetic order, leaves out its orbital and dipolar parts, and isn't given as a value. At Sb in Pd₂MnSb it was 15% too large (Phys. Rev. C 13, OSTI 7362589).", "The isomer shift is against CaSnO₃ or SnO₂, from the density at the nucleus by a straight line that is fitted to the measured shifts of 27 sites. How well it ranks similar crystals hasn't been tested.", "Spin–orbit coupling is left out, which can move the gradients at and beside Sn. In our tests it moved some heavy elements' by next to nothing, and Bi's in Bi₂Se₃ by over half.", "The gradients are those of the magnetic state, whose order, uneven filling of the orbitals or slight distortion can give a site a gradient or an asymmetry that the structure's symmetry forbids."], "caution": "The crystal's structure or ground state is in some doubt; see the notes after the results.", "structure": {"cell": {"a": 8.053, "c": 14.057}, "sites": [["Y", "4c", 0, 0, 0], ["Y", "16l", 0.1631, 0.6631, 0.1488], ["Al", "4a", 0, 0, 0.25], ["Sn", "8h", 0.3616, 0.8616, 0]], "relaxed_in": "r²SCAN", "starting_structure": "a guess, made by putting other elements into a known structure and scaling its cell"}, "values": {"sites": {"Sn": {"isomer_shift_mm_per_s": 1.82, "quadrupole_splitting_mm_per_s": -0.98, "Vzz_1e21_V_per_m2": 10.9, "asymmetry": 0.75, "Vzz_axis": "at right angles to c (towards a neighbouring Sn)", "contact_hyperfine_field_T": null}}}, "ground_state": {"method": "r²SCAN", "program": "dft", "energy_above_hull_meV_per_atom": 97, "magnetic_order": "ferromagnetic", "kind_of_order_is_decided_in_this_method": false}, "notes_on_the_results": {"notes": ["At Sn the calculation gives a contact hyperfine field of −0.1 T, counted as positive along the crystal's net spin moment.", "The remaining notes are on the crystal's structure and ground state.", "The magnetic order is undecided, since a rougher run with opposed spins, which are slight within the atomic spheres, ended near or below parallel spins and wasn't followed up. DFT often gives a metal weak moments that the real one lacks, so this one's may not be real."]}, "run_times": {"this_property": ["r²SCAN single point with electric field gradients (16 atoms, 432 k-points, spin-polarised): 3.4 min on 16 vCPUs (Intel Xeon).", "r²SCAN single point with electric field gradients on a coarser k-mesh as a check (16 atoms, 200 k-points, spin-polarised): 6.0 min on 4 vCPUs (Intel Xeon).", "Together these used 78 vCPU-minutes."]}}